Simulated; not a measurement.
{"formula": "Ba2Pd4ZnSn3", "space_group": "P-4m2", "property": "relaxed structure and formation energy", "method": {"name": "r²SCAN", "program": "dft", "known_error": "On alloys and other crystals with few anions or none in our tests, it missed measured formation enthalpies by 0.05 eV per atom and volumes by 1.5% on average. Its competing phases and elements may have used any of our builds. Put on one zero, their energies agreed within 0.13 meV per atom in nine of ten, but about one magnetic run in fifty ended in another state."}, "notes": ["A learned potential took the relaxation's first steps, and DFT finished it. No distortion of lower symmetry was looked for, except any that an order of spins or orbitals brings, so the crystal may be unstable against one.", "The values with spin–orbit coupling rest on a further run, with no atom moved. All the others leave it out.", "The hull is built from a list of measured and predicted phases of these elements, in the same method. Most of those were relaxed by a learned potential and then loosely by DFT, which in a few left the potential's cell as it was.", "In our tests the cohesive energies of 22 transition metals missed by 0.4 eV per atom on average, and a compound carries its elements' errors in proportion.", "The states at the Fermi level are averaged over about 0.1 eV.", "A label such as Pd1 counts that element's sites, in the structure's order.", "Our list of phases has no other structure of this formula, so none was compared.", "r²SCAN puts grey tin, the reference for Sn, about 0.1 eV per atom too far below white tin, the metal (against the real difference in Mehl et al., arXiv:2010.07168). So a metal's formation energy can be about 0.1 eV too high for each Sn atom, as our fit to measured intermetallics also finds, with a wide scatter. That changes its energy above the hull only where elemental Sn is a competing phase."], "structure": {"cell": {"a": 4.729, "c": 10.634}, "sites": [["Ba", "2g", 0, 0.5, 0.2516], ["Pd", "1a", 0, 0, 0], ["Pd", "1b", 0.5, 0.5, 0], ["Pd", "2g", 0, 0.5, 0.6203], ["Zn", "1c", 0.5, 0.5, 0.5], ["Sn", "1d", 0, 0, 0.5], ["Sn", "2g", 0, 0.5, 0.879]], "relaxed_in": "r²SCAN", "before_relaxation": {"source": "a calculated one from the Alexandria database", "space_group": "P-4m2", "cell": {"a": 4.797, "c": 10.566}, "sites": [["Ba", "2g", 0, 0.5, 0.2511], ["Pd", "1a", 0, 0, 0], ["Pd", "1b", 0.5, 0.5, 0], ["Pd", "2g", 0, 0.5, 0.6195], ["Zn", "1c", 0.5, 0.5, 0.5], ["Sn", "1d", 0, 0, 0.5], ["Sn", "2g", 0, 0.5, 0.8794]]}}, "values": {"formation_energy_eV_per_atom": -0.698, "energy_above_hull_meV_per_atom": 46, "cohesive_energy_eV_per_atom": 3.87, "band_gap_eV": 0.0, "states_at_fermi_level_per_eV_per_atom": 0.53, "unenhanced_sommerfeld_coefficient_mJ_per_K2_per_mol_of_atoms": 1.26, "density_g_per_cm3": 7.83, "volume_Å3_per_atom": 23.79, "magnetic_order": "none", "formation_energy_with_spin_orbit_eV_per_atom": -0.695, "band_gap_with_spin_orbit_eV": 0.0, "states_at_fermi_level_with_spin_orbit_per_eV_per_atom": 0.53, "dimensions_of_bonding": 3, "is_polar": false, "nearest_neighbours_Å": {"Pd–Sn": 2.69, "Pd–Zn": 2.69, "Ba–Zn": 3.55}, "neighbours": {"Ba": "2 Zn at 3.55 Å, 6 Sn (2 at 3.55 and 4 at 3.62 Å) and 8 Pd (4 at 3.57 and 4 at 3.61 Å) [1 more Sn at 3.96 Å]", "Pd1 and Pd2": "4 Sn at 2.69 Å, 4 Pd at 3.34 Å and 4 Ba at 3.57 Å", "Pd3": "2 Zn at 2.69 Å, 3 Sn (2 at 2.69 and 1 at 2.75 Å) and 4 Ba at 3.61 Å", "Zn": "4 Pd at 2.69 Å, 4 Sn at 3.34 Å and 4 Ba at 3.55 Å", "Sn1": "4 Pd at 2.69 Å, 4 Zn at 3.34 Å and 4 Ba at 3.55 Å", "Sn2": "5 Pd (4 at 2.69 and 1 at 2.75 Å) and 4 Ba at 3.62 Å [1 more Ba at 3.96 Å]"}, "lowest_mixture_of_other_formulas": [{"formula": "BaPd2Sn2", "space_group": "P2_1/m", "share_of_atoms": 0.5, "formation_energy_eV_per_atom": -0.752, "structure_is_from": "OQMD"}, {"formula": "BaPdSn", "space_group": "P2_1/c", "share_of_atoms": 0.3, "formation_energy_eV_per_atom": -0.83, "structure_is_from": "OQMD"}, {"formula": "PdZn", "space_group": "P4/mmm", "share_of_atoms": 0.2, "formation_energy_eV_per_atom": -0.596, "structure_is_from": "the Materials Project"}], "energy_above_that_mixture_meV_per_atom": 46}, "notes_on_the_results": {"notes": ["The formation energy is relative to bcc Ba, fcc Pd (ferromagnetic in r²SCAN, unlike the real metal; the moments lower that metal by about 10 meV per Pd atom), hcp Zn and grey Sn.", "No lower state came from starting with parallel or opposed spins."]}, "run_times": {"relaxation_and_ground_state": ["The learned potential PET-MAD, first guess at the structure, which DFT may not use (10 atoms): 17 s on 4 vCPUs (AMD EPYC).", "r²SCAN single point, 11 runs: from 13 s (10 atoms, 128 k-points, light settings) to 40 s (10 atoms, 128 k-points, spin-polarised, light settings) on 4 vCPUs (AMD EPYC), summing to 5.0 min.", "r²SCAN single point (20 atoms, 64 k-points, spin-polarised, light settings): 18 s on 16 vCPUs (AMD EPYC).", "r²SCAN relaxation (10 atoms, 192 k-points, 6 steps): 23 s on 16 vCPUs (AMD EPYC).", "r²SCAN single point with band energies (10 atoms, 196 k-points, bands at 121 k-points): 22 s on 16 vCPUs (Intel Xeon).", "r²SCAN single point with density of states (10 atoms, 72 k-points, 576-point k-mesh for the density of states): 37 s on 4 vCPUs (AMD EPYC).", "r²SCAN+SOC single point with density of states (10 atoms, 72 k-points, 576-point k-mesh for the density of states): 34 s on 16 vCPUs (AMD EPYC).", "Together these used 50 vCPU-minutes."]}}